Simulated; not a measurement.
{"property": "core-level binding energies and their shifts (XPS)", "surface": "hydroxylated hexagonal La₂O₃(0001), with 10.0 OH per nm²", "species": "What this step leaves on the surface.", "step": "First ligand exchange, on hydroxylated hexagonal La₂O₃(0001), with 10.0 OH per nm²: ZnEt₂ binds at O–H and loses Et as C₂H₆", "equation": "O–H* + ZnEt₂ → O–ZnEt* + C₂H₆", "notation": "A star marks what is bound to the surface. Et is ethyl.", "molecules": ["ZnEt₂, diethylzinc (DEZ)", "C₂H₆, ethane"], "structure_from": "r²SCAN+rVV10 in our DFT code relaxed it, after a search with a learned potential. In that functional the step's energy is -1.72 eV, where a negative one is downhill. That doesn't show that the step occurs, and the product may have lower forms.", "series": ["Core levels after a step on several surfaces: ZnEt₂ binds at X–H and loses Et as C₂H₆, changing the surface"], "slab": "The slab was cut from the bulk crystal, with 2 layers of five planes, of which the lowest is held. Water was split on it, at places that were sought with the learned potential PET-MAD and ranked in r²SCAN+rVV10. Its top layer is an oxyhydroxide, with one OH in twelve buried. Its back is bare and relaxed. Here its cell has 60 O, 36 La, 16 H, Zn and 2 C in all, on 1.20 nm², which makes 0.83 of the added species per nm². The ending has many forms. This is the lowest that a search found in this cell, and an adsorbate may bring about a lower one. The clean face is metastable, as a rearranged form of a slab of 108 atoms lies about 0.2 eV lower in r²SCAN+rVV10.", "definition": "A binding energy is the energy that takes one electron out of that atom's core shell, with the other electrons relaxed and the nuclei held, as in the main line of an X-ray photoelectron spectrum (XPS). It counts from the clean face's vacuum level, with the substrate's own lines held where they are on the clean face, as spectra are aligned in practice. A measured spectrum counts from the sample's Fermi level, and so lies several eV lower, so it's the distances between the lines here, the substrate's included, that compare with one. A shift is this line less the other, so that a positive one is a higher binding energy. Its initial-state part is the change in the depth of the shell's Kohn–Sham level without a hole, and its final-state part is the rest, which is negative where the hole is better screened. Satellites, multiplets and vibrations are left out.", "method": "Plane-wave PAW DFT in VASP 6.6.1, in r²SCAN, HSE06 and PBEsol, all on that one structure, with a cutoff of 450 eV, real-space projectors, Gaussian smearing of 0.05 eV, the Γ point, and the Coulomb kernel cut off across the vacuum. The PAW files are O, La, H, Zn and C. Each energy is the difference of two self-consistent total energies, with and without the hole (ΔSCF). The hole is spherical and has no spin, and the rest of the core is frozen. The runs have no spin. The electron leaves the slab. Our own classical correction turns the thin slab, with a hole in every cell, into a thick solid with one hole. It treats the hole as a charge in a layered dielectric (after Komsa and Pasquarello, Phys. Rev. Lett. 110, 095505, 2013), whose permittivity is the slab's own answer to a field in r²SCAN. With a hole the bands' fillings are held, with few or no empty bands, so VASP's warnings of too few bands and of their order are expected. The energy is minimised until a step gains under 3 meV, or for at most 16 steps (twice, if those still gain over 30), in PBEsol from the ground state's orbitals, and then in each other functional from the last one's. That aims at the state which grows out of the ground state, though where the hole pulls an empty level down, electrons can drift into it. Charges are Bader's, from critic2, and count the hole's own. They're only a rough guide to a shift, since a hole makes its atom's basin swell, and the border between two atoms of one element moves easily. So a species' gain of Bader electrons overstates what the hole draws from the slab, most of all where its atom is bonded to the surface. A bond here is a distance within about 0.4 Å of the sum of two covalent radii.", "scale": "The calculation gives only differences, so each functional is made to match one measured line of each element, which no shift depends on: Zn 2p3/2 at 1021.8 eV from the Fermi level in zinc (as given by the X-Ray Data Booklet), with HSE06 made to match r²SCAN on ZnMe2 gas instead; C 1s at 290.84 eV in CH4 gas (as given by Wang and Chong, 2025); O 1s at 539.9 eV in H2O gas (as given by Ozaki et al., 2016). ", "known_errors": "Our lab check was on OH, water and small molecules on oxides, half of them on TiO₂. r²SCAN missed 14 measured shifts between two lines of one element in one sample by 0.30 eV on average, or 11% of their mean size (HSE06 by 0.31 eV and PBEsol by 0.29 eV), and by 1.1 at most, and had the right sign in 14 of the 14 of 0.2 eV or more. It missed 4 distances between lines of unlike elements by 0.34 eV on average, or 0.16% (HSE06 by 0.26 eV and PBEsol by 0.53 eV), and by 0.5 at most. That met our own marks. It had no case like this one, with such a species on this sort of substrate, so these values' errors may be larger. The scale of Zn is set in a metallic crystal, and carries over to other materials less well. On such scales r²SCAN's binding energies of gases were off from measurements by -0.1 to +0.1 eV for Sn, -1.2 to -0.3 eV for Ti, -1.1 to -0.3 eV for Cr, +0.3 to +0.4 eV for Fe and +0.2 to +0.9 eV for Co (at most 0.3%), and no other element was tested. A distance between such a line and another element's has that error too, and shifts between like compounds should be surer. On the molecules by which we chose the PAW files, r²SCAN's shifts differed on average from those of all-electron PySCF, whose whole core relaxes, by 0.14 eV for Zn (6%; 3 molecules; 0.29 eV in the final-state part alone), 0.05 eV for C (1%; 10 molecules; 0.03 eV in the final-state part alone) and 0.03 eV for O (2%; 8 molecules; 0.05 eV in the final-state part alone). In tests on a few insulators and semiconductors, a line moved by 0.03 eV on average and 0.16 at most with the holes twice as far apart, at the same coverage (21 holes, in PBEsol); by 0.03 eV on average and 0.10 at most with a thicker slab (9 holes, in PBEsol); by 0.01 eV on average and 0.08 at most with a finer k-mesh (15 holes, in PBEsol); by 0.03 eV on average and 0.13 at most with a cutoff of 600 eV and exact projectors (9 holes, in r²SCAN). Between our thin slabs of one compound, the distance of the substrate's own lines from each other varies by up to about 0.4 eV (0.7 in SrTiO₃). No shift of a surface species from a free molecule was checked against measurements, and such a one also has the error of the face's vacuum level. The lines are for this coverage, and include the field of the species in the other cells. In three PBEsol tests outside metals, a quarter of the coverage moved a line by 0.14 to 0.37 eV, or 14 to 27% of the species' change to the vacuum level. A line also depends on its structure: bonds 0.02 Å shorter moved one molecule's Hf 4f by 0.22 eV.", "not_calculated": "La's line, which charge transfer splits in two.", "substrate": {"about": "Its own lines are of a hole on one atom near the clean slab's middle, which is only 6 Å under its outermost atoms, moved by their initial-state shifts to the mean of that element's atoms there.", "doubt": "The energy of the hole in O was slow to settle, so such a line, and the shifts from it, are less sure.", "binding_energy_eV": {"O 1s": {"r²SCAN": 532.08, "HSE06": 532.0, "PBEsol": 532.34}}, "standard_deviation_of_those_atoms'_levels_in_r²SCAN_eV": {"O": 0.11}, "electronic_permittivity_in_the_slab's_middle_in_r²SCAN": 4.2, "change_of_the_vacuum_level_from_the_clean_face's_in_r²SCAN_eV": 0.52}, "lines": [{"line": "Zn 2p3/2", "atom": "Zn1", "which_is": "Zn in C2H5Zn, bonded to C, and to 3 O of the surface", "atoms_like_it_with_itself": 1, "bond_lengths_ang": {"C": [1.97], "surface O": [1.99, 2.04, 2.1]}, "height_over_the_clean_face's_outermost_heavy_atom_ang": 1.1, "doubt": "Its energy was slow to settle, as La₂O₃'s is without a hole too, and so is a little less sure.", "binding_energy_eV": {"r²SCAN": 1024.91, "HSE06": 1024.98, "PBEsol": 1024.83}, "shifts": [{"from": "free ZnEt2's Zn bonded to 2 C", "eV": {"r²SCAN": -3.51, "HSE06": -3.43, "PBEsol": -3.54}, "initial-state_part_in_r²SCAN_eV": -2.71, "final-state_part_in_r²SCAN_eV": -0.8}], "in_r²SCAN": {"bader_charge_without_and_with_the_hole_e": [1.07, 1.65], "species'_gain_of_bader_electrons_with_the_hole": 0.23, "correction_for_the_hole's_images_already_included_eV": 3.29}}, {"line": "C 1s", "atom": "C2", "which_is": "C in C2H5Zn, bonded to 2 H, C and Zn", "atoms_like_it_with_itself": 1, "bond_lengths_ang": {"H": [1.09, 1.1], "C": [1.54], "Zn": [1.97]}, "height_over_the_clean_face's_outermost_heavy_atom_ang": 2.9, "doubt": "Its energy was slow to settle, as La₂O₃'s is without a hole too, and so is a little less sure.", "binding_energy_eV": {"r²SCAN": 287.45, "HSE06": 287.48, "PBEsol": 287.56}, "shifts": [{"from": "free ZnEt2's C bonded to 2 H, C and Zn", "eV": {"r²SCAN": -2.0, "HSE06": -1.98, "PBEsol": -2.05}, "initial-state_part_in_r²SCAN_eV": -1.12, "final-state_part_in_r²SCAN_eV": -0.88}], "in_r²SCAN": {"bader_charge_without_and_with_the_hole_e": [-0.3, -1.1], "species'_gain_of_bader_electrons_with_the_hole": 0.17, "correction_for_the_hole's_images_already_included_eV": 3.55}}, {"line": "C 1s", "atom": "C3", "which_is": "C in C2H5Zn, bonded to 3 H and C", "atoms_like_it_with_itself": 1, "bond_lengths_ang": {"H": [1.1, 1.1, 1.1], "C": [1.54]}, "height_over_the_clean_face's_outermost_heavy_atom_ang": 2.9, "doubt": "Its energy was slow to settle, as La₂O₃'s is without a hole too, and so is a little less sure.", "binding_energy_eV": {"r²SCAN": 288.71, "HSE06": 288.75, "PBEsol": 288.68}, "shifts": [{"from": "free ZnEt2's C bonded to 3 H and C", "eV": {"r²SCAN": -1.66, "HSE06": -1.63, "PBEsol": -1.73}, "initial-state_part_in_r²SCAN_eV": -0.71, "final-state_part_in_r²SCAN_eV": -0.95}], "in_r²SCAN": {"bader_charge_without_and_with_the_hole_e": [0.04, -1.05], "species'_gain_of_bader_electrons_with_the_hole": 0.11, "correction_for_the_hole's_images_already_included_eV": 3.57}}, {"line": "O 1s", "atom": "O4", "which_is": "surface O bonded to H and 2 La, and to Zn of the species", "atoms_like_it_with_itself": 3, "bond_lengths_ang": {"H": [0.96], "La": [2.49, 2.59], "species Zn": [2.04]}, "height_over_the_clean_face's_outermost_heavy_atom_ang": 0.0, "doubt": "Its energy was slow to settle, as La₂O₃'s is without a hole too, and so is a little less sure.", "binding_energy_eV": {"r²SCAN": 534.94, "HSE06": 534.91, "PBEsol": 534.95}, "shifts": [{"from": "the substrate's own line", "eV": {"r²SCAN": 2.86, "HSE06": 2.91, "PBEsol": 2.61}, "initial-state_part_in_r²SCAN_eV": 1.49, "final-state_part_in_r²SCAN_eV": 1.37}], "in_r²SCAN": {"bader_charge_without_and_with_the_hole_e": [-1.33, -0.83], "range_of_the_like_atoms'_initial-state_shifts_from_this_one_eV": [-0.23, 0.04], "correction_for_the_hole's_images_already_included_eV": 3.09}}, {"line": "O 1s", "atom": "O5", "which_is": "surface O bonded to 3 La", "atoms_like_it_with_itself": 1, "bond_lengths_ang": {"La": [2.28, 2.35, 2.37]}, "height_over_the_clean_face's_outermost_heavy_atom_ang": -1.0, "doubt": "Its energy was slow to settle, as La₂O₃'s is without a hole too, and so is a little less sure.", "binding_energy_eV": {"r²SCAN": 531.9, "HSE06": 531.83, "PBEsol": 532.15}, "shifts": [{"from": "the substrate's own line", "eV": {"r²SCAN": -0.18, "HSE06": -0.17, "PBEsol": -0.19}, "initial-state_part_in_r²SCAN_eV": -0.33, "final-state_part_in_r²SCAN_eV": 0.15}], "in_r²SCAN": {"bader_charge_without_and_with_the_hole_e": [-1.35, -0.82], "correction_for_the_hole's_images_already_included_eV": 2.92}}], "agreement_of_the_functionals": {"shifts_whose_sign_they_agree_on": 5, "shifts_whose_sign_they_disagree_on": 0, "their_mean_span": "0.12 eV, or 6% of the shifts' mean size"}, "clean_face's_top_atoms'_binding_energies_in_r²SCAN_eV": ["O bonded to H and 2 La, 0.0 Å deep: 534.17", "O bonded to H and 3 La, 0.3 Å deep: 534.66", "O bonded to 4 La, 2.4 Å deep: 532.16", "O bonded to 6 La, 3.3 Å deep: 531.82", "O bonded to 5 La, 3.2 Å deep: 531.90"], "structure": {"about": "In Å, with z along the outward normal. The atoms with lines are numbered, and the rest of the species and the slab's nearest atoms follow.", "cell_ang": [[11.786, 0.0, 0.0], [-5.893, 10.207, 0.0], [0.0, 0.0, 26.0]], "atoms": ["Zn1 0.00 0.00 0.00", "C2 -0.50 -0.50 1.83", "C3 -1.84 -1.25 1.79", "O4 -1.44 0.93 -1.10", "O5 -1.82 3.83 -2.11", "H -2.18 -1.59 2.78", "H -2.64 -0.62 1.39", "H -1.78 -2.14 1.15", "H 0.26 -1.14 2.29", "H -0.58 0.37 2.49", "H -2.01 1.46 -0.55", "O 1.31 1.07 -1.04", "O 0.31 -1.73 -1.15", "La -0.14 2.43 -2.77", "La -3.85 2.95 -2.89", "La -2.17 6.07 -2.79", "H 0.66 -2.25 -0.41", "La -2.19 -0.59 -2.92", "H -3.69 -1.96 -0.46", "H 2.08 1.40 -0.57", "H -3.62 4.90 -0.49", "H -4.11 0.37 -0.99", "O -4.11 5.24 -1.25", "O -4.29 0.78 -1.85", "O -0.02 0.06 -3.56", "H 0.02 5.20 -4.01", "O -3.45 4.82 -4.44", "O 0.01 4.32 -4.47", "O -2.31 1.66 -4.27", "H 4.01 5.15 -0.33", "O -3.85 -1.97 -1.41", "O 1.65 3.91 -1.93", "La 2.10 -0.63 -2.83"]}, "run_times": ["the ground state of a slab in VASP, in PBEsol and then r²SCAN and then HSE06, with its answer to a field (115 atoms): 4,834 s on 16 vCPUs (Intel Xeon).", "a core hole of a slab in VASP, in PBEsol and then r²SCAN and then HSE06, 5 runs (115 atoms): 1,743 to 2,504 s each on 16 vCPUs (AMD EPYC, Intel Xeon)."]}